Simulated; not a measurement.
{"film": "amorphous Ga–Zn oxide (Ga:Zn = 1:5)", "defect": "an oxygen vacancy", "method": "Plane-wave PAW DFT in VASP 6.6.1, with the potentials In_d, Ga_d_GW, Zn, O and H, at 450 eV, in a periodic amorphous cell of about 72 metal atoms, made self-consistent at the one k-point (¼, ¼, ¼). Each run begins with a rough one in PBEsol, which in a charged cell gives a BRMIX warning, as it starts from neutral atoms. Every run is a single point at a structure that r²SCAN relaxed in our DFT code, in a cell that a learned potential had quenched. A defect's structure is a minimum from a search about one site. It needn't be the lowest there, nor its charge the stable one. The cell has one defect for about 100 O, and a uniform background cancels any charge. Its O are matched to the perfect film's by the least movement, which also names any vacant site, and a distance from the defect is from the nearest of that site and its H. The O K edge is the absorption of X-rays by one O's 1s electron, in the dipole approximation, as the mean of three polarisations. The cell is made self-consistent, without spin, with a whole 1s electron or half of one taken from that O and from the cell, in the meta-GGA r²SCAN or LAK. With that density held, the empty levels are found at four special k-points. A line's energy is its level, plus the cost in total energy of the whole hole in the same functional, plus one constant for each method, which puts crystalline ZnO's highest peak at 537.6 eV, the median of seven published spectra, which span 1.1 eV. Lines are Gaussians, 1 eV wide at half height, and there are no vibrations or excitations of a second electron. Everything is for 528 to 548 eV. The edge is where the cross-section first reaches 0.25 Mb, the mean energy is weighted by it, and a peak is a maximum that stands out by 3% of the highest. An initial-state shift is the depth of r²SCAN's 1s level with no hole, less the mean in the perfect cell. For that, the levels of the half of the atoms that lie furthest from the defect are aligned with the perfect cell's. The O is the hydroxyl's, or at a vacancy the one within 4 Å whose level the vacancy changes most, up or down. It's compared with the O at the same site of the perfect film. A film's spectrum would be the mean over all its O. The initial-state shifts aren't corrected for the charged defect's periodic images or background. In, Ga and Zn count as bonded to O within 2.65, 2.35 and 2.5 Å, and to H within 2.45, 2.2 and 2.25, and H to O within 1.3.", "film's_making": "The film is modelled by 7 cubic, periodic and stoichiometric cells of 150 atoms, with no surface and no hydrogen of their own. A learned potential cooled each from a melt, at 30 K/ps from 1,900 to 700 K, at no pressure. Most compositions were cooled more slowly, but those like this one then tend to crystallise. 1 more of this film's cells was dropped for beginning to crystallise. r²SCAN relaxed the cells to zero pressure, though a cube keeps a shear stress of about 1 GPa, and aged them: it put a vacancy (neutral, and +2) or a proton at each O, or a hydride beside each metal atom, relaxed, undid that and relaxed again, and kept any form that was over 0.04 eV lower with no O–O or metal–metal bond. A wider search can still find lower ones. A sputtered or ALD film isn't made so, and its structure may differ.", "known_errors": "At three sites in r²SCAN with a whole hole, a 3×3×3 mesh in place of the four k-points changed the cross-section by 1% on average, and moved the edge and peaks by at most 0.1 eV, though a faint peak can come or go. No larger cell was tried, and no second code has repeated a spectrum.", "lab_check": "Six measured peaks of crystalline β-Ga₂O₃, In₂O₃ and Mg(OH)₂ were compared with our nearest ones. On the scale that we had fixed beforehand, from the highest peaks of ZnO and MgO, r²SCAN's with a whole hole were 1.0 eV off on average, or 30% of the peaks' spacing, which misses our bar of 15%. That matched different peaks of MgO, so after seeing the spectra we set the scale here on ZnO alone. On it the miss is 0.5 eV (15%) with a whole hole in either functional, which is no fresh test. Half a hole does as well on the oxides, but gives no separate first peak in the hydroxide. The heights weren't checked, and we found no measured spectrum of a film like these or of a defect.", "series": "O K edges: oxygen vacancies in amorphous Ga–Zn oxide (Ga:Zn = 1:5)", "cell": {"name": "cell 2, site 142", "atoms_with_no_defect": "Ga12 Zn60 O78", "side_Å": 12.43, "film's_density_g/cm³": 5.27}, "charge": "+2", "metals_about_the_vacant_site_in_the_perfect_film": "Zn4", "atoms_within_4_Å_of_the_defect_or_described_below,_by_their_numbers_in_this_cell,_xyz_in_Å": "the vacant site: 0.00 0.00 0.00; Zn 36: 1.85 -1.01 1.22; Zn 29: -0.17 1.77 -1.74; Zn 21: -2.26 0.47 1.04; Zn 55: 0.20 -2.24 -1.45; O 143: 1.72 -2.27 -0.27; O 87: -1.44 -2.59 -0.53; O 125: -1.51 -0.26 2.62; O 112: -1.57 0.93 -2.61; O 134: 0.12 3.16 -0.53; O 114: 1.51 1.28 -2.55; O 121: -3.21 -0.28 -0.36; O 102: 1.02 -2.34 2.27; O 78: 2.99 0.25 1.86; Zn 38: 2.45 2.04 1.74; O 104: -0.08 -1.67 -3.26; O 95: 0.40 2.73 2.41; Zn 70: -0.98 3.40 1.08; Zn 19: -0.47 -1.84 3.22; O 110: -2.45 2.27 1.69; Zn 60: -1.06 1.67 3.19; Ga 7: -2.99 -2.00 -1.23; Zn 40: 1.45 -0.48 -3.55; Zn 30: -3.23 1.32 -1.75", "about_this_form": ["A wider search in r²SCAN has since found a lower form at this site and charge."], "O": "atom 143", "is": "the most changed O within 4 Å", "neighbours_(and_how_many_O_each_metal_has)": "Zn at 1.93 Å (4 O), Zn at 1.95 Å (3 O), Ga at 1.96 Å (4 O), Zn at 1.97 Å (4 O)", "from_the_defect_Å": 2.86, "in_the_perfect_film": "Ga at 1.89 Å (4 O), Zn at 1.91 Å (4 O), Zn at 1.98 Å (4 O), Zn at 2.08 Å (4 O)", "moved_from_there_Å": 0.03, "initial-state_shift_in_r²SCAN_eV": 0.98, "of_which_the_change_from_the_perfect_film_eV": 0.82, "absorption_in_the_perfect_film": {"cross-section_in_Mb_at_every_0.5_eV_from_528_eV": {"r²SCAN, whole hole": "0.00 0.00 0.00 0.00 0.00 0.00 0.01 0.03 0.11 0.22 0.36 0.54 0.72 0.84 0.88 1.01 1.12 1.07 1.08 1.16 1.10 0.85 0.68 0.54 0.46 0.45 0.46 0.45 0.40 0.39 0.43 0.43 0.43 0.45 0.45 0.44 0.47 0.44 0.35 0.32 0.33", "r²SCAN, half a hole": "0.00 0.00 0.00 0.00 0.00 0.01 0.03 0.08 0.16 0.23 0.33 0.47 0.61 0.67 0.77 0.94 1.03 1.07 1.26 1.45 1.29 1.08 0.92 0.77 0.69 0.67 0.65 0.56 0.51 0.53 0.52 0.53 0.56 0.55 0.53 0.59 0.58 0.46 0.41 0.40 0.38", "LAK, whole hole": "0.00 0.00 0.00 0.00 0.00 0.00 0.01 0.04 0.12 0.23 0.37 0.54 0.73 0.83 0.88 1.02 1.09 1.03 1.04 1.11 1.01 0.79 0.65 0.51 0.44 0.43 0.44 0.43 0.38 0.39 0.42 0.42 0.43 0.45 0.44 0.44 0.47 0.43 0.34 0.32 0.32"}, "peaks_in_eV_(and_Mb)": {"r²SCAN, whole hole": "536.0 (1.12), 537.6 (1.17), 546.1 (0.47)", "r²SCAN, half a hole": "537.5 (1.45), 545.7 (0.60)", "LAK, whole hole": "535.9 (1.09), 537.5 (1.11), 546.1 (0.47)"}, "edge_eV": {"r²SCAN, whole hole": 532.6, "r²SCAN, half a hole": 532.61, "LAK, whole hole": 532.59}, "mean_energy_eV": {"r²SCAN, whole hole": 539.01, "r²SCAN, half a hole": 539.39, "LAK, whole hole": 538.98}}, "absorption_with_the_defect": {"cross-section_in_Mb_at_every_0.5_eV_from_528_eV": {"r²SCAN, whole hole": "0.00 0.00 0.00 0.00 0.00 0.00 0.01 0.06 0.14 0.29 0.49 0.69 0.84 0.95 0.95 0.89 1.00 1.12 0.98 0.87 0.93 0.93 0.71 0.47 0.38 0.34 0.34 0.39 0.45 0.44 0.43 0.42 0.44 0.47 0.49 0.50 0.51 0.50 0.50 0.41 0.35", "r²SCAN, half a hole": "0.00 0.00 0.00 0.00 0.00 0.00 0.03 0.09 0.20 0.32 0.45 0.58 0.73 0.84 0.88 0.93 1.12 1.18 1.04 1.09 1.25 1.23 0.92 0.64 0.52 0.46 0.48 0.53 0.54 0.52 0.50 0.50 0.53 0.56 0.58 0.60 0.62 0.64 0.55 0.45 0.43", "LAK, whole hole": "0.00 0.00 0.00 0.00 0.00 0.00 0.04 0.13 0.19 0.31 0.49 0.66 0.79 0.92 0.91 0.87 1.00 1.08 0.93 0.84 0.91 0.87 0.65 0.45 0.36 0.33 0.33 0.38 0.44 0.43 0.41 0.41 0.43 0.46 0.48 0.49 0.49 0.50 0.49 0.40 0.34"}, "peaks_in_eV_(and_Mb)": {"r²SCAN, whole hole": "534.7 (0.97), 536.5 (1.12), 538.2 (0.96), 546.7 (0.51)", "r²SCAN, half a hole": "536.3 (1.20), 538.2 (1.28), 541.7 (0.54), 546.4 (0.64)", "LAK, whole hole": "534.7 (0.93), 536.4 (1.08), 538.2 (0.92), 542.2 (0.44), 546.7 (0.50)"}, "edge_eV": {"r²SCAN, whole hole": 532.4, "r²SCAN, half a hole": 532.21, "LAK, whole hole": 532.28}, "mean_energy_eV": {"r²SCAN, whole hole": 539.04, "r²SCAN, half a hole": 539.34, "LAK, whole hole": 538.99}}, "change_from_the_perfect_film_eV": {"edge": {"r²SCAN, whole hole": -0.2, "r²SCAN, half a hole": -0.4, "LAK, whole hole": -0.31}, "mean energy": {"r²SCAN, whole hole": 0.04, "r²SCAN, half a hole": -0.05, "LAK, whole hole": 0.01}}, "run_times": ["r²SCAN ground state, with core levels and field gradients, in VASP, 2 runs (149 to 150 atoms): 541 to 610 s each on 16 vCPUs (AMD EPYC).", "r²SCAN single point with a core hole, and its absorption at that density, in VASP, 2 runs (149 to 150 atoms): 1,192 to 2,113 s each on 16 vCPUs (Intel Xeon).", "r²SCAN single point with half a core hole, and its absorption at that density, in VASP, 2 runs (149 to 150 atoms): 1,119 to 2,359 s each on 16 vCPUs (AMD EPYC, Intel Xeon).", "LAK single point with a core hole, and its absorption at that density, in VASP, 2 runs (149 to 150 atoms): 1,174 to 1,353 s each on 16 vCPUs (AMD EPYC).", "LAK ground state, with core levels and field gradients, in VASP, 2 runs (149 to 150 atoms): 420 to 456 s each on 16 vCPUs (AMD EPYC, Intel Xeon)."]}